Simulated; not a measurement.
{"formula": "K3TaTeSe3", "space_group": "R3m", "property": "band gap under pressure", "method": {"name": "r²SCAN+rVV10, from cells of slightly less and more volume with the shape and atoms relaxed, at 0 K", "program": "dft", "known_error": "In our tests of r²SCAN on nine mostly stiff crystals without moments, the gap's dE/d ln V was on average 1.0 eV from the measured one and its dE/dP 7 meV per GPa, though a soft crystal's error per GPa can be many times that."}, "notes": ["The slopes leave out spin–orbit coupling, which can change them.", "The remaining notes are on the crystal's structure and ground state.", "The gap in r²SCAN+rVV10 is typically 20 to 30% too narrow, by our tests.", "With spin–orbit coupling a gap in r²SCAN+rVV10 is usually too narrow, so it needn't be nearer the real one than the gap without."], "caution": "Some of these results are doubtful; see the notes after them.", "values": {"gap_slope_with_pressure_meV_per_GPa": -22.0, "gap_slope_with_log_volume_eV": 0.4, "least_direct_gap_slope_with_log_volume_eV": 0.45, "hydrostatic_bulk_modulus_GPa": 18.3}, "structure": {"cell": {"a": 10.882, "c": 7.75}, "sites": [["K", "9b", 0.1498, 0.8502, 0], ["Ta", "3a", 0, 0, 0.6227], ["Te", "3a", 0, 0, 0.2773], ["Se", "9b", 0.2146, 0.7854, 0.3972]], "relaxed_in": "r²SCAN+rVV10", "starting_structure": "a calculated one from the Open Quantum Materials Database"}, "ground_state": {"method": "r²SCAN+rVV10", "program": "dft", "energy_above_hull_meV_per_atom": 3, "band_gap_eV": 2.23, "band_gap_with_spin_orbit_eV": 2.08, "magnetic_order": "none"}, "notes_on_the_results": {"notes": ["With 2% less and more volume (steps of 0.02 in ln V), and the shape and atoms relaxed, the pressure changes by +0.39 and −0.35 GPa, which is a bulk modulus of 18.3 GPa. Each 1% of volume changes a by 0.39% and c by 0.21%.", "The r²SCAN+rVV10 gap changes by −8 meV when squeezed and by +8 meV when stretched, so dE/d ln V is 0.40 eV and dE/dP is −22.0 meV per GPa.", "The least direct gap changes by −9 meV when squeezed and by +9 meV when stretched, so its dE/d ln V is 0.45 eV and its dE/dP is −24.7 meV per GPa.", "A slope of under 1 eV in the volume is within the method's error, so even its sign is unsure."]}, "run_times": {"this_property": ["r²SCAN+rVV10 relaxation in a fixed cell, 7 runs (8 atoms, 175 k-points): from 8 s (1 step) to 22 s (5 steps) on 16 vCPUs (Intel Xeon), summing to 1.7 min.", "r²SCAN+rVV10 single point with band energies, 3 runs (8 atoms, 54 k-points, bands at 25 k-points): 25 to 30 s each on 4 vCPUs (Intel Xeon), summing to 83 s.", "Together these used 33 vCPU-minutes."]}}